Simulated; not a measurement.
{"formula": "CaB2S4", "space_group": "R-3", "property": "spin–orbit splittings at the band edges", "method": {"name": "r²SCAN with spin–orbit coupling", "program": "dft", "known_error": "In our tests on 11 semiconductors with no atom heavier than tellurium, r²SCAN's split-off energies were typically 5% under the measured ones (in Carrier and Wei, arXiv:cond-mat/0403409), while its gaps are usually too narrow, and its spin splittings have had only one test against measurement (Sakano et al., arXiv:1205.3005)."}, "notes": ["The bands, and so the gap, were made self-consistent with spin–orbit coupling, with no atom moved.", "The crystal has an inversion, which with time reversal keeps every level twofold, so no band's spins are split.", "Coordinates of k are in the reciprocal axes of the conventional cell.", "The remaining notes are on the crystal's structure and ground state.", "The gap in r²SCAN is typically 20 to 30% too narrow, by our tests."], "structure": {"cell": {"a": 8.559, "c": 20.776}, "sites": [["Ca", "3a", 0, 0, 0], ["Ca", "6c", 0, 0, 0.1886], ["B", "18f", 0.0382, 0.2197, 0.583], ["S", "18f", 0.0406, 0.2353, 0.4128], ["S", "18f", 0.0456, 0.2743, 0.9079]], "relaxed_in": "r²SCAN", "starting_structure": "a guess, made by putting other elements into another crystal's structure, and relaxing or resizing it with learned potentials"}, "values": {"r²SCAN_gap_without_the_coupling_eV": 3.19, "r²SCAN_gap_with_the_coupling_eV": 3.19, "valence_top_at": "zone-boundary point k = (0, 0.5, 1)", "conduction_bottom_at": "zone-boundary point k = (0, 0.5, 1)", "valence_spin_splitting_meV": 0, "valence_spin_splitting_coefficient_α_eV_Å": 0, "conduction_spin_splitting_meV": 0, "conduction_spin_splitting_coefficient_α_eV_Å": 0}, "ground_state": {"method": "r²SCAN", "program": "dft", "energy_above_hull_meV_per_atom": 41, "magnetic_order": "none"}, "notes_on_the_results": {"notes": ["Without the coupling, neither edge is a threefold level that lies clear of the other bands, so no split-off energy is given.", "The remaining notes are on the crystal's structure and ground state.", "Another structure of this formula, one built by analogy with a form of CaGa₂S₄, in space group Cccm, lies 41 meV per atom below the crystal."]}, "run_times": {"this_property": ["r²SCAN+SOC single point with band energies (21 atoms, 3×3×3 k-mesh, with a search for the band edges over many further k-points): 12 s on 16 vCPUs (AMD EPYC)."]}}